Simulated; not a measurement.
{"formula": "C12H8O4", "space_group": "C2/c", "property": "electric field gradients and quadrupole couplings", "method": {"name": "r²SCAN+rVV10", "program": "dft", "known_error": "In our tests on 74 crystals, 83 quadrupole couplings of various elements lay typically 10% from the measured ones, and within 25% four times in five, though small ones can be far off."}, "notes": ["The gradients are for atoms at rest. Vzz is the tensor's principal value of largest size. A coupling is the size of eQVzz/h, for the isotope's tabulated quadrupole moment Q (Stone, IAEA, INDC(NDS)-0833, 2021). A site's number counts its element's sites in the structure's order.", "Our tests had no ²H. Where water or a CH₃, NH₃ or NH₄ group turns, a measured coupling is an average, and can be far smaller.", "The remaining notes are on the crystal's structure and ground state.", "In a crystal of molecules, the gap in r²SCAN+rVV10 was typically 35 to 45% narrower than by G₀W₀ in our tests."], "caution": "Some of these results are doubtful; see the notes after them.", "structure": {"cell": {"a": 4.95, "b": 18.853, "c": 9.367, "beta": 96.34}, "sites": [["C", "8f", 0.0979, 0.1096, 0.1995], ["C", "8f", 0.1024, 0.0197, 0.7021], ["C", "8f", 0.1036, 0.148, 0.7042], ["C", "8f", 0.1721, 0.1746, 0.1241], ["C", "8f", 0.1955, 0.046, 0.1545], ["C", "8f", 0.2027, 0.0851, 0.6569], ["H", "8f", 0.0628, 0.2869, 0.9887], ["H", "8f", 0.1405, 0.4147, 0.4153], ["H", "8f", 0.1861, 0.1978, 0.6711], ["H", "8f", 0.1584, 0.4538, 0.9235], ["O", "8f", 0.0148, 0.2247, 0.1001], ["O", "8f", 0.0873, 0.3284, 0.9231]], "relaxed_in": "r²SCAN+rVV10", "starting_structure": "a measured one from the Crystallography Open Database"}, "values": {"sites": {"C1": {"Vzz_1e21_V_per_m2": 1.84, "asymmetry": 0.76}, "C2": {"Vzz_1e21_V_per_m2": 2.89, "asymmetry": 0.11}, "C3": {"Vzz_1e21_V_per_m2": 3.42, "asymmetry": 0.1}, "C4": {"Vzz_1e21_V_per_m2": 3.59, "asymmetry": 0.81}, "C5": {"Vzz_1e21_V_per_m2": 3.24, "asymmetry": 0.08}, "C6": {"Vzz_1e21_V_per_m2": 2.93, "asymmetry": 0.29}, "H1": {"Vzz_1e21_V_per_m2": 2.38, "asymmetry": 0.15, "isotope": "2H", "quadrupole_coupling_size_MHz": 0.164, "highest_NQR_line_MHz": 0.129}, "H2": {"Vzz_1e21_V_per_m2": 2.87, "asymmetry": 0.07, "isotope": "2H", "quadrupole_coupling_size_MHz": 0.198, "highest_NQR_line_MHz": 0.152}, "H3": {"Vzz_1e21_V_per_m2": 2.79, "asymmetry": 0.06, "isotope": "2H", "quadrupole_coupling_size_MHz": 0.193, "highest_NQR_line_MHz": 0.148}, "H4": {"Vzz_1e21_V_per_m2": 2.89, "asymmetry": 0.06, "isotope": "2H", "quadrupole_coupling_size_MHz": 0.2, "highest_NQR_line_MHz": 0.153}, "O1": {"Vzz_1e21_V_per_m2": -13.0, "asymmetry": 0.39, "Vzz_axis": "at 86° to its shortest bond (to C)", "isotope": "17O", "quadrupole_coupling_size_MHz": 8.05, "highest_NQR_line_MHz": 2.35}, "O2": {"Vzz_1e21_V_per_m2": 12.6, "asymmetry": 0.2, "Vzz_axis": "at 45° to the line to its nearest atom, an H", "isotope": "17O", "quadrupole_coupling_size_MHz": 7.81, "highest_NQR_line_MHz": 2.33}}}, "ground_state": {"method": "r²SCAN+rVV10", "program": "dft", "energy_above_hull_meV_per_atom": 182, "magnetic_order": "none"}, "notes_on_the_results": {"notes": ["By Löwdin's projections, O1's p orbital along the axis of Vzz holds 1.80 electrons, and the two across it 1.49 each on average; O2's p orbital along the axis of Vzz holds 1.36 electrons, and the two across it 1.73 each on average. These counts move charge from anions to cations, so they compare only between sites with like neighbours, and to about 0.03 electron. In our tests such counts followed large changes of a gradient, but not always those of about 10%.", "Where the asymmetry is near 1, Vzz's sign and axis say little.", "The remaining notes are on the crystal's structure and ground state.", "Its volume ends 7% smaller than in the measured structure from which it began. The calculation leaves out thermal and zero-point expansion."]}, "run_times": {"this_property": ["r²SCAN+rVV10 single point with electric field gradients (48 atoms, 108 k-points): 12 s on 16 vCPUs (AMD EPYC).", "r²SCAN+rVV10 single point (48 atoms, 108 k-points): 44 s on 16 vCPUs (Intel Xeon).", "Together these used 15 vCPU-minutes."]}}